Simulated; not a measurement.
{"formula": "YAg6Al6", "space_group": "Immm", "property": "electric field gradients and quadrupole couplings", "method": {"name": "r²SCAN", "program": "dft", "known_error": "In our tests on 74 crystals, 83 quadrupole couplings of various elements lay typically 10% from the measured ones, and within 25% four times in five, though small ones can be far off."}, "notes": ["The gradients are for atoms at rest. Vzz is the tensor's principal value of largest size. A coupling is the size of eQVzz/h, for the isotope's tabulated quadrupole moment Q (Stone, IAEA, INDC(NDS)-0833, 2021). A site's number counts its element's sites in the structure's order."], "caution": "Some of these results are doubtful; see the notes after them.", "structure": {"cell": {"a": 5.36, "b": 9.016, "c": 9.321}, "sites": [["Y", "2a", 0, 0, 0], ["Ag", "4g", 0, 0.3396, 0], ["Ag", "4i", 0, 0, 0.3466], ["Ag", "4j", 0.5, 0, 0.1944], ["Al", "4h", 0, 0.2693, 0.5], ["Al", "8k", 0.25, 0.25, 0.25]], "relaxed_in": "r²SCAN", "starting_structure": "a calculated one from the Alexandria database"}, "values": {"sites": {"Y": {"Vzz_1e21_V_per_m2": -1.31, "asymmetry": 0.68}, "Ag1": {"Vzz_1e21_V_per_m2": 0.82, "asymmetry": 0.76}, "Ag2": {"Vzz_1e21_V_per_m2": 2.86, "asymmetry": 0.78}, "Ag3": {"Vzz_1e21_V_per_m2": 3.53, "asymmetry": 0.16}, "Al1": {"Vzz_1e21_V_per_m2": -0.17, "asymmetry": 0.25, "Vzz_axis": "along c", "isotope": "27Al", "quadrupole_coupling_size_MHz": 0.618, "highest_NQR_line_MHz": 0.183}, "Al2": {"Vzz_1e21_V_per_m2": 0.67, "asymmetry": 0.8, "Vzz_axis": "at 81° to its shortest bond (to Ag)", "isotope": "27Al", "quadrupole_coupling_size_MHz": 2.37, "highest_NQR_line_MHz": 0.648}}}, "ground_state": {"method": "r²SCAN", "program": "dft", "energy_above_hull_meV_per_atom": 8, "magnetic_order": "none"}, "notes_on_the_results": {"notes": ["By Löwdin's projections, Al1's p orbital along the axis of Vzz holds 0.75 electrons, and the two across it 0.93 each on average; Al2's p orbital along the axis of Vzz holds 0.87 electrons, and the two across it 0.88 each on average. These counts move charge from anions to cations, so they compare only between sites with like neighbours, and to about 0.03 electron. In our tests an imbalance of under 0.2 electron followed the gradient poorly.", "At Y, Ag1, Ag2 and Ag3, a coarser mesh of k-points may change the gradient by up to a quarter, or by 0.04 × 10²¹ V/m² where it is small.", "The remaining notes are on the crystal's structure and ground state.", "Learned potentials relaxed some other structures of this formula and put them higher, and DFT didn't calculate them, so one may still be lower."]}, "run_times": {"this_property": ["r²SCAN single point with electric field gradients, 2 runs (13 atoms): 9 s (384 k-points) and 13 s (864 k-points) on 16 vCPUs (AMD EPYC).", "r²SCAN single point (13 atoms, 384 k-points): 13 s on 16 vCPUs (AMD EPYC).", "Together these used 9.3 vCPU-minutes."]}}